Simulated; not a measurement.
{"formula": "GdIn3", "space_group": "Pm-3m", "property": "optical response and colour of a metal", "method": {"name": "r²SCAN", "program": "dft", "known_error": "In our tests on 21 metals, its reflectance near 633 nm missed the measured one by 4 percentage points in the median, but by 19 to 28 in copper, TiN and AuAl₂, and in an earlier test by 38 in VN."}, "notes": ["The spectrum is that of independent particles, without local fields or spin–orbit coupling. The free electrons' damping isn't calculated, but taken as 0.1 eV. The transitions between bands are smeared by 0.1 eV, and their lifetimes, which would smooth peaks and dips, are left out.", "A reflectance is a flat surface's at normal incidence, and the colour is that of its mirror reflection in daylight. They and ε are means over polarisations. The film is free-standing and has that mean ε, and the sunlight is AM1.5G. The sphere is far smaller than the wavelength, and a value for a range is a mean over photon energy.", "These are the figures of the magnetic order that is given, and can change much with that order. The plasma energy and colour can be far off if the moments are false. r²SCAN misplaces the f levels of Gd, so the transitions from or to them are unreliable.", "The lowest plasmon is taken as the first energy at which ε₁ rises through zero with an ε₂ under 2, or under 5 if that zero is sharp. The strongest peak of energy loss can lie far higher. Over 8 eV ε₁ often grazes zero, so the plasmon can be many eV wide, and another zero could have counted. Its energy hasn't been tested against measurement.", "The remaining notes are on the crystal's structure and ground state.", "r²SCAN can choose the wrong magnetic order in a metal."], "values": {"unscreened_plasma_energy_of_free_electrons_eV": 5.5, "lowest_plasmon_eV": 12.24, "interband_onset_eV": null, "reflectance_percent": {"450 nm": 66, "550 nm": 69, "633 nm": 71, "650 nm": 72}, "permittivity_at_633_nm": {"ε1": -17, "ε2": 25}, "interband_ε2": {"0.5 eV": 84, "0.75 eV": 29, "1 eV": 38, "1.25 eV": 44, "1.5 eV": 37, "2 eV": 23, "3 eV": 10, "5 eV": 7.7}, "plasmonic_quality_−ε1/ε2_at_633_nm": 0.67, "colour_CIELAB": {"L*": 87, "a*": 1, "b*": 3, "C*": 3}, "sunlight_absorbed_by_an_opaque_piece_percent": 30, "daylight_through_a_10_nm_film_percent": 20, "absorption_of_a_small_sphere_in_water_um2_per_um3": {"400 to 700 nm": 14, "700 to 1350 nm": 3.5}, "mean_interband_ε2_from_800_to_2500_nm": 41}, "structure": {"cell": {"a": 4.632}, "sites": [["Gd", "1a", 0, 0, 0], ["In", "3c", 0, 0.5, 0.5]], "relaxed_in": "r²SCAN", "starting_structure": "a calculated one from the Materials Project"}, "ground_state": {"method": "r²SCAN", "program": "dft", "energy_above_hull_meV_per_atom": 0, "magnetic_order": "antiferromagnetic"}, "notes_on_the_results": {"notes": ["With the transitions between bands, the lowest plasmon lies at 12.24 eV, where the mean ε₁ rises through zero and ε₂, with the free electrons' part, is 0.18.", "Up to 8 eV, the mean ε₂ of the transitions between bands has a local peak of 45 at 1.2 eV. It is already over 1 at 0.3 eV, the lowest energy that is looked at, so no onset is given. A clear window, in which it stays under 1 just above the plasmon, is looked for only where the plasmon lies under 5 eV.", "The absorption of a small sphere of it in water has no strong, clear peak between 0.5 and 5 eV, but rises to 67 μm² per μm³ by 5 eV. The sphere's plasmon needs ε₁ near −3.5 and a small ε₂."]}, "run_times": {"this_property": ["r²SCAN single point with independent-particle optics (8 atoms, 432 k-points, 80 empty bands, spin-polarised): 31 min on 4 vCPUs (AMD EPYC)."]}}